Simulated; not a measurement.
{"property": "core-level binding energies and their shifts (XPS)", "surface": "TiN(111), with a full layer of NH in the places of the next N", "species": "ClF3 (chlorine trifluoride), after a reaction on the surface. It is split into ClF2 (bonded to the surface's Ti) and F (bonded to the surface's Ti). Within the adsorbate 1 Cl–F bond opened. Within the slab 3 Ti–N bonds opened.", "structure_from": "r²SCAN+rVV10 in our DFT code relaxed it, after a search with a learned potential. That search was for the whole adsorbate and met this product on the way, so other products may lie lower, and the barrier to it wasn't calculated. In that functional it lies at -6.10 eV from the clean slab and the free adsorbate.", "series": ["Core levels of the products of the adsorption of fluorinating gases on TiN(111), with a full layer of NH in the places of the next N, changing the gas", "Core levels of the products of the adsorption of the compounds MF3 on TiN(111), with a full layer of NH in the places of the next N, changing the central atom M", "Core levels of the products of the adsorption of ClF3 on NHx-ended nitrides, changing the nitride", "Core levels of the products of the adsorption of ClF3 on TiN(111), changing how the surface is ended"], "slab": "The slab was cut from the bulk crystal, with 7 atomic layers, of which 4 are Ti. The lowest 3 are held at the bulk's places. A held layer of O covers its back. Here its cell has 48 Ti, 48 N, 12 H, 12 O, Cl and 3 F in all, on 0.93 nm², which makes 1.08 of the added species per nm². The full, ordered layer is an idealised ending.", "definition": "A binding energy is the energy that takes one electron out of that atom's core shell, with the other electrons relaxed and the nuclei held, as in the main line of an X-ray photoelectron spectrum (XPS). It counts from the Fermi level. For a shift from a gas, the clean face's work function is added. A shift is this line less the other, so that a positive one is a higher binding energy. Its initial-state part is the change in the depth of the shell's Kohn–Sham level without a hole, and its final-state part is the rest, which is negative where the hole is better screened. Satellites, multiplets and vibrations are left out.", "method": "Plane-wave PAW DFT in VASP 6.6.1, in r²SCAN, RPBE and PBEsol, all on that one structure, with a cutoff of 450 eV, real-space projectors, Gaussian smearing of 0.15 eV, a shifted 3×3 mesh, and the Coulomb kernel cut off across the vacuum. The PAW files are Ti_sv, N_GW, H, O, Cl_GW and F. Each energy is the difference of two self-consistent total energies, with and without the hole (ΔSCF). The hole is spherical and has no spin, and the rest of the core is frozen. The runs have no spin. The electron goes to the Fermi level. Our own classical correction, for a charge and its mirror image with the calculated dipole, takes out the repulsion of the hole's periodic images. Charges are Bader's, from critic2, and count the hole's own. They're only a rough guide to a shift, since a hole makes its atom's basin swell, and the border between two atoms of one element moves easily. So a species' gain of Bader electrons overstates what the hole draws from the slab, most of all where its atom is bonded to the surface. A bond here is a distance within about 0.4 Å of the sum of two covalent radii.", "scale": "The calculation gives only differences, so each functional is made to match one measured line of each element, which no shift depends on: F 1s at 694.31 eV in HF gas (as given by Beach, 1985); Cl 2p3/2 at 207.39 eV in HCl gas (as given by Beach, 1985); Ti 2p3/2 at 453.8 eV from the Fermi level in titanium (as given by the X-Ray Data Booklet); N 1s at 405.52 eV in NH3 gas (as given by Jana and Herbert, 2023).", "known_errors": "Our lab check was on faces of metals, clean and with atoms or small molecules. r²SCAN missed 19 measured shifts of the substrate's own top atoms by 0.07 eV on average, or 20% of their mean size (RPBE by 0.06 eV and PBEsol by 0.06 eV), and by 0.1 at most, and had the right sign in 15 of the 15 of 0.2 eV or more. It missed 34 binding energies by 0.20 eV on average, or 0.05% (RPBE by 0.26 eV and PBEsol by 0.27 eV), and by 0.7 at most. In a change of those from one species or surface to another it missed by 0.29 eV, or 23% of the changes' mean size. That met our own marks. It had no case like this one, with such a species on this sort of substrate, so these values' errors may be larger. The scale of Ti is set in a metallic crystal, and carries over to other materials less well. On such scales r²SCAN's binding energies of gases were off from measurements by -0.1 to +0.1 eV for Sn, -1.2 to -0.3 eV for Ti, -1.1 to -0.3 eV for Cr, +0.3 to +0.4 eV for Fe and +0.2 to +0.9 eV for Co (at most 0.3%), and no other element was tested. A distance between such a line and another element's has that error too, and shifts between like compounds should be surer. On the molecules by which we chose the PAW files, r²SCAN's shifts differed on average from those of all-electron PySCF, whose whole core relaxes, by 0.03 eV for F (3%; 8 molecules; 0.01 eV in the final-state part alone), 0.09 eV for Cl (3%; 7 molecules; 0.03 eV in the final-state part alone), 0.09 eV for Ti (3%; 3 molecules; 0.10 eV in the final-state part alone) and 0.04 eV for N (1%; 8 molecules; 0.02 eV in the final-state part alone). In tests on Al, Cu or Ru, a line moved by 0.02 eV on average and 0.07 at most with the holes twice as far apart, at the same coverage (6 holes, in PBEsol); by 0.01 eV on average and 0.02 at most with a finer k-mesh (6 holes, in PBEsol); by 0.04 eV on average and 0.14 at most with a cutoff of 600 eV and exact projectors (6 holes, in r²SCAN). At the top of a tall species the holes' distance moved one by 0.11 eV. No thicker slab of a metal was tested. No shift of a surface species from a free molecule was checked against measurements, and such a one also has the error of the face's vacuum level. The lines are for this coverage, and include the field of the species in the other cells. In three PBEsol tests outside metals, a quarter of the coverage moved a line by 0.14 to 0.37 eV, or 14 to 27% of the species' change to the vacuum level. A line also depends on its structure: bonds 0.02 Å shorter moved one molecule's Hf 4f by 0.22 eV.", "substrate": {"about": "Its own lines are of a hole in a supercell of 128 atoms of the bulk crystal, at the slab's calculated lattice. The scales' crystals have lattices of their own, so even a pure metal's line can differ a little from the one that sets its scale.", "binding_energy_eV": {"Ti 2p3/2": {"r²SCAN": 454.73, "RPBE": 454.75, "PBEsol": 454.76}, "N 1s": {"r²SCAN": 397.22, "RPBE": 397.22, "PBEsol": 397.43}}, "clean_face's_work_function_eV": {"r²SCAN": 2.43, "RPBE": 2.39, "PBEsol": 2.54}, "work_function_with_the_species_in_r²SCAN_eV": 4.69}, "lines": [{"line": "F 1s", "atom": "F1", "which_is": "F, bonded to Ti of the surface", "atoms_like_it_with_itself": 2, "bond_lengths_ang": {"surface Ti": [1.81]}, "height_over_the_clean_face's_outermost_heavy_atom_ang": 2.5, "binding_energy_eV": {"r²SCAN": 684.18, "RPBE": 684.05, "PBEsol": 684.12}, "shifts": [{"from": "free ClF3's F bonded to Cl (the mean of 3 such atoms, at 693.16 eV in r²SCAN, which lie from 692.35 to 694.77)", "eV": {"r²SCAN": -6.55, "RPBE": -6.55, "PBEsol": -6.51}, "initial-state_part_in_r²SCAN_eV": -4.42, "final-state_part_in_r²SCAN_eV": -2.13}], "in_r²SCAN": {"bader_charge_without_and_with_the_hole_e": [-0.67, 0.02], "species'_gain_of_bader_electrons_with_the_hole": 0.41, "range_of_the_like_atoms'_initial-state_shifts_from_this_one_eV": [0.0, 0.09], "correction_for_the_hole's_images_already_included_eV": -0.08}}, {"line": "Cl 2p3/2", "atom": "Cl2", "which_is": "Cl in ClF (which has no bond to the surface), bonded to F", "atoms_like_it_with_itself": 1, "bond_lengths_ang": {"F": [1.7]}, "hydrogen_bonds": ["accepted from N, 2.49 Å from the H", "accepted from N, 2.57 Å from the H"], "height_over_the_clean_face's_outermost_heavy_atom_ang": 3.0, "doubt": "The hole draws much of an electron from the slab, although its species has no bond to the surface. That state may be weak in a spectrum, whose main line would then lie higher.", "binding_energy_eV": {"r²SCAN": 198.94, "RPBE": 198.92, "PBEsol": 198.96}, "shifts": [{"from": "free ClF3's Cl bonded to 3 F", "eV": {"r²SCAN": -11.41, "RPBE": -11.19, "PBEsol": -11.07}, "initial-state_part_in_r²SCAN_eV": -6.47, "final-state_part_in_r²SCAN_eV": -4.94}], "in_r²SCAN": {"bader_charge_without_and_with_the_hole_e": [0.34, 0.36], "species'_gain_of_bader_electrons_with_the_hole": 1.02, "correction_for_the_hole's_images_already_included_eV": 0.0}}, {"line": "F 1s", "atom": "F3", "which_is": "F in ClF (which has no bond to the surface), bonded to Cl", "atoms_like_it_with_itself": 1, "bond_lengths_ang": {"Cl": [1.7]}, "height_over_the_clean_face's_outermost_heavy_atom_ang": 3.5, "doubt": "The hole draws much of an electron from the slab, although its species has no bond to the surface. That state may be weak in a spectrum, whose main line would then lie higher.", "binding_energy_eV": {"r²SCAN": 683.9, "RPBE": 683.86, "PBEsol": 683.93}, "shifts": [{"from": "free ClF3's F bonded to Cl (the mean of 3 such atoms, at 693.16 eV in r²SCAN, which lie from 692.35 to 694.77)", "eV": {"r²SCAN": -6.83, "RPBE": -6.74, "PBEsol": -6.7}, "initial-state_part_in_r²SCAN_eV": -2.83, "final-state_part_in_r²SCAN_eV": -4.0}], "in_r²SCAN": {"bader_charge_without_and_with_the_hole_e": [-0.47, 0.02], "species'_gain_of_bader_electrons_with_the_hole": 0.93, "correction_for_the_hole's_images_already_included_eV": -0.01}}, {"line": "Ti 2p3/2", "atom": "Ti4", "which_is": "surface Ti bonded to 3 N, and to 2 F of the species", "atoms_like_it_with_itself": 1, "bond_lengths_ang": {"N": [1.91, 1.98, 2.03], "species F": [1.81, 1.98]}, "height_over_the_clean_face's_outermost_heavy_atom_ang": 1.0, "binding_energy_eV": {"r²SCAN": 456.17, "RPBE": 456.01, "PBEsol": 455.95}, "shifts": [{"from": "the substrate's own line", "eV": {"r²SCAN": 1.45, "RPBE": 1.25, "PBEsol": 1.19}, "initial-state_part_in_r²SCAN_eV": 0.91, "final-state_part_in_r²SCAN_eV": 0.54}], "in_r²SCAN": {"bader_charge_without_and_with_the_hole_e": [2.22, 1.89], "correction_for_the_hole's_images_already_included_eV": 0.0}}], "agreement_of_the_functionals": {"shifts_whose_sign_they_agree_on": 4, "shifts_whose_sign_they_disagree_on": 0, "their_mean_span": "0.19 eV, or 3% of the shifts' mean size"}, "clean_face's_top_atoms'_binding_energies_in_r²SCAN_eV": ["Ti bonded to 6 N, 1.1 Å deep: 454.92", "Ti bonded to 6 N, 3.5 Å deep: 454.71"], "structure": {"about": "In Å, with z along the outward normal. The atoms with lines are numbered, and the rest of the species and the slab's nearest atoms follow.", "cell_ang": [[10.347, 0.0, 0.0], [-5.174, 8.961, 0.0], [0.0, 0.0, 23.0]], "atoms": ["F1 0.00 0.00 0.00", "Cl2 -3.41 1.17 0.52", "F3 -4.26 2.58 0.98", "Ti4 -0.90 -0.37 -1.53", "F -2.40 -0.58 -0.25", "N -1.71 1.18 -2.32", "N -1.67 -2.01 -2.32", "N 0.94 -0.46 -2.38", "H -4.13 -0.43 -1.49", "H 1.53 -0.42 -1.54", "H -2.04 -2.52 -1.52", "H -2.07 1.69 -1.51", "H -4.29 2.48 -1.50", "N -4.26 -0.44 -2.50", "H 0.90 2.51 -1.48", "N -4.25 2.55 -2.51", "Ti -3.36 1.02 -3.60", "Ti -3.34 -1.88 -3.57", "Ti -0.77 2.52 -3.59", "N 0.93 2.56 -2.49", "H -4.30 -3.36 -1.48", "H 0.92 -3.45 -1.48"]}, "run_times": ["the ground state of a slab in VASP, in PBEsol and then RPBE and then r²SCAN (124 atoms): 2,199 s on 16 vCPUs (Intel Xeon).", "a core hole of a slab in VASP, in PBEsol and then RPBE and then r²SCAN, 4 runs (124 atoms): 3,283 to 5,512 s each on 16 vCPUs (AMD EPYC, Intel Xeon)."]}